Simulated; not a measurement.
{"formula": "Ca4Ru2O9", "space_group": "P2_1/c", "property": "electric field gradients and quadrupole couplings", "method": {"name": "r²SCAN", "program": "dft", "known_error": "In our tests on 74 crystals, none a known magnet or with a U, 83 quadrupole couplings lay typically 10% from the measured ones, but small ones can be far off, and in four salts with nearly degenerate d orbitals Fe's Mössbauer splittings were mostly 1.6 to 3 times too large."}, "notes": ["The gradients are for atoms at rest. Vzz is the tensor's principal value of largest size. A coupling is the size of eQVzz/h, for the isotope's tabulated quadrupole moment Q (Stone, IAEA, INDC(NDS)-0833, 2021). A site's number counts its element's sites in the structure's order.", "The gradients are those of the magnetic state, whose order, uneven filling of the orbitals or slight distortion can give a site a gradient or an asymmetry that the structure's symmetry forbids. Where it makes a site's atoms differ, the largest is given. An NQR line leaves out the hyperfine field of that order, which would split it.", "The remaining notes are on the crystal's structure and ground state.", "r²SCAN can choose the wrong magnetic order, or give one to a crystal that really has none."], "caution": "Some of these results are doubtful; see the notes after them.", "values": {"sites": {"Ca1": {"Vzz_1e21_V_per_m2": -1.36, "asymmetry": 0.17, "isotope": "43Ca", "quadrupole_coupling_size_MHz": 1.34, "highest_NQR_line_MHz": 0.286}, "Ca2": {"Vzz_1e21_V_per_m2": 1.02, "asymmetry": 0.87, "isotope": "43Ca", "quadrupole_coupling_size_MHz": 1.0, "highest_NQR_line_MHz": 0.197}, "Ca3": {"Vzz_1e21_V_per_m2": -2.53, "asymmetry": 0.29, "isotope": "43Ca", "quadrupole_coupling_size_MHz": 2.5, "highest_NQR_line_MHz": 0.531}, "Ca4": {"Vzz_1e21_V_per_m2": -2.19, "asymmetry": 0.82, "isotope": "43Ca", "quadrupole_coupling_size_MHz": 2.16, "highest_NQR_line_MHz": 0.43}, "Ca5": {"Vzz_1e21_V_per_m2": -2.68, "asymmetry": 0.58, "isotope": "43Ca", "quadrupole_coupling_size_MHz": 2.65, "highest_NQR_line_MHz": 0.547}, "Ru1": {"Vzz_1e21_V_per_m2": -0.84, "asymmetry": 0.36, "isotope": "101Ru", "quadrupole_coupling_size_MHz": 9.32, "highest_NQR_line_MHz": 2.73}, "Ru2": {"Vzz_1e21_V_per_m2": 1.16, "asymmetry": 0.37, "isotope": "101Ru", "quadrupole_coupling_size_MHz": 12.9, "highest_NQR_line_MHz": 3.76}, "O1": {"Vzz_1e21_V_per_m2": 6.82, "asymmetry": 0.29, "Vzz_axis": "towards a neighbouring Ru", "isotope": "17O", "quadrupole_coupling_size_MHz": 4.22, "highest_NQR_line_MHz": 1.25}, "O2": {"Vzz_1e21_V_per_m2": 7.27, "asymmetry": 0.3, "Vzz_axis": "towards a neighbouring Ru", "isotope": "17O", "quadrupole_coupling_size_MHz": 4.5, "highest_NQR_line_MHz": 1.33}, "O3": {"Vzz_1e21_V_per_m2": 7.84, "asymmetry": 0.12, "Vzz_axis": "towards a neighbouring Ru", "isotope": "17O", "quadrupole_coupling_size_MHz": 4.85, "highest_NQR_line_MHz": 1.45}, "O4": {"Vzz_1e21_V_per_m2": 8.25, "asymmetry": 0.23, "Vzz_axis": "at 19° to its shortest bond (to Ru)", "isotope": "17O", "quadrupole_coupling_size_MHz": 5.11, "highest_NQR_line_MHz": 1.52}, "O5": {"Vzz_1e21_V_per_m2": 8.01, "asymmetry": 0.22, "Vzz_axis": "at 18° to its shortest bond (to Ru)", "isotope": "17O", "quadrupole_coupling_size_MHz": 4.96, "highest_NQR_line_MHz": 1.47}, "O6": {"Vzz_1e21_V_per_m2": 7.97, "asymmetry": 0.02, "Vzz_axis": "at 19° to its shortest bond (to Ru)", "isotope": "17O", "quadrupole_coupling_size_MHz": 4.93, "highest_NQR_line_MHz": 1.48}, "O7": {"Vzz_1e21_V_per_m2": 7.69, "asymmetry": 0.33, "Vzz_axis": "towards a neighbouring Ru", "isotope": "17O", "quadrupole_coupling_size_MHz": 4.76, "highest_NQR_line_MHz": 1.4}, "O8": {"Vzz_1e21_V_per_m2": 7.13, "asymmetry": 0.22, "Vzz_axis": "towards a neighbouring Ru", "isotope": "17O", "quadrupole_coupling_size_MHz": 4.41, "highest_NQR_line_MHz": 1.31}, "O9": {"Vzz_1e21_V_per_m2": 7.2, "asymmetry": 0.06, "Vzz_axis": "towards a neighbouring Ru", "isotope": "17O", "quadrupole_coupling_size_MHz": 4.46, "highest_NQR_line_MHz": 1.34}}}, "structure": {"cell": {"a": 13.525, "b": 5.683, "c": 9.541, "beta": 90.92}, "sites": [["Ca", "2a", 0, 0, 0], ["Ca", "2b", 0.5, 0, 0], ["Ca", "4e", 0.0799, 0.0596, 0.332], ["Ca", "4e", 0.2553, 0.5631, 0.512], ["Ca", "4e", 0.4085, 0.059, 0.6641], ["Ru", "4e", 0.1689, 0.5033, 0.1734], ["Ru", "4e", 0.3299, 0.0064, 0.3395], ["O", "4e", 0.0588, 0.1767, 0.6091], ["O", "4e", 0.0938, 0.717, 0.6499], ["O", "4e", 0.1291, 0.0395, 0.8594], ["O", "4e", 0.2151, 0.535, 0.9709], ["O", "4e", 0.2503, 0.2043, 0.2009], ["O", "4e", 0.2847, 0.7062, 0.2363], ["O", "4e", 0.3679, 0.2175, 0.9349], ["O", "4e", 0.4049, 0.6815, 0.966], ["O", "4e", 0.4403, 0.0367, 0.2191]], "relaxed_in": "r²SCAN", "starting_structure": "a guess, made by putting other elements into another crystal's structure, and relaxing or resizing it with learned potentials"}, "ground_state": {"method": "r²SCAN", "program": "dft", "energy_above_hull_meV_per_atom": 0, "magnetic_order": "antiferromagnetic"}, "notes_on_the_results": {"notes": ["By Löwdin's projections, O4's p orbital along the axis of Vzz holds 1.54 electrons, and the two across it 1.72 each on average; O5's p orbital along the axis of Vzz holds 1.54 electrons, and the two across it 1.72 each on average; O6's p orbital along the axis of Vzz holds 1.55 electrons, and the two across it 1.72 each on average. These counts move charge from anions to cations, so they compare only between sites with like neighbours, and to about 0.03 electron. In our tests an imbalance of under 0.2 electron followed the gradient poorly.", "Where the asymmetry is near 1, Vzz's sign and axis say little.", "The remaining notes are on the crystal's structure and ground state.", "Without a U, the gap in r²SCAN of a compound with moments on an open d shell can be several times too narrow.", "The ground state leaves out spin–orbit coupling, which is strong on Ru, and can change or remove the moments, and with them the order and any gap."]}, "run_times": {"this_property": ["r²SCAN single point with electric field gradients (60 atoms, 60 k-points, spin-polarised): 3.4 min on 16 vCPUs (AMD EPYC).", "r²SCAN single point (60 atoms, 60 k-points, spin-polarised): 4.0 min on 16 vCPUs (AMD EPYC).", "Together these used 2.0 vCPU-hours."]}}